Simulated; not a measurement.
{"formula": "BaSrGa2Si2", "space_group": "P6_3/mmc", "property": "Bader charges", "method": {"name": "r²SCAN, with Bader's analysis of the density", "program": "our DFT code", "known_error": "In our tests on over 100 crystals, our DFT code's and VASP's mean charges of an element differed by 0.01 e in the median, and by about 0.3 e at most, in perchlorates, where our DFT code's match a calculation with all the electrons."}, "notes": ["A Bader charge is not an oxidation state: in a salt it's usually smaller, and in an alloy it also counts how the atoms share the space.", "Our own script averages the atoms' charges, and gives any maximum of the density on a bond between two like atoms of a non-metal or metalloid to those atoms.", "Electrons between the atoms, as in an electride, count as an atom's unless the density has a maximum there."], "values": {"mean_charges_e": {"Ba": 1.15, "Sr": 1.35, "Ga": -0.42, "Si": -0.83}, "mean_basin_volumes_Å3": {"Ba": 28.6, "Sr": 20.1, "Ga": 23.9, "Si": 27.5}}, "structure": {"cell": {"a": 4.202, "c": 19.836}, "sites": [["Ba", "2a", 0, 0, 0], ["Sr", "2b", 0, 0, 0.25], ["Ga", "4f", "1/3", "2/3", 0.1325], ["Si", "4f", "1/3", "2/3", 0.6287]], "relaxed_in": "r²SCAN", "starting_structure": "a calculated one from the Open Quantum Materials Database"}, "ground_state": {"method": "r²SCAN", "program": "our DFT code", "energy_above_hull_meV_per_atom": 1, "magnetic_order": "none"}, "run_times": {"this_property": ["Our DFT code, r²SCAN single point with Bader charges (12 atoms, 432 k-points): 23 s on 4 vCPUs (AMD EPYC)."]}}